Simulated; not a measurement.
{"formula": "Sc2Rh5InB2", "space_group": "P4/mbm", "property": "orbital make-up of the electronic states", "method": {"name": "r²SCAN, with Löwdin's projections of the states", "program": "our DFT code", "known_error": "In our tests on 61 crystals, our DFT code and VASP agreed within 0.05 eV on a centre and 1 point on a share nine times in ten, but another choice of orbitals often changes a share by 10 to 60% of itself, and typically moves a centre by 0.1 eV, or by 0.3 for an early metal's d and 0.7 for a metal's p."}, "notes": ["Our DFT code projects the states on free atoms' orbitals, made orthogonal by Löwdin's method, and our own script averages over energy, so counts and shares are approximate.", "A shell's centre is the mean energy of the middle 80% of its filled states, over all its element's atoms, and its marks are the means around their 10% and 90% points. Its count includes its share of the bonds, so a formally empty shell has one too.", "Energies are from the Fermi level, and states are counted down to −12 eV, or −17 for Sc 3d, In 5s, In 5p and B 2p. A shell may have gaps between its marks, so its centre is a mean and needn't be a level. Weight in a distant band can pull a mark far out, and the centre too.", "Densities of states are of both spins, and are converged to about 5%, except beside narrow peaks and in dips. Those at the Fermi level are averaged over about 0.1 eV, so beside a steep edge they take in its tail.", "The rest of the states lies in shells that aren't named, such as most elements' outer s, or in no orbital, as between the atoms. Most metals' empty p shells aren't projected on, so their neighbours' counts and shares take in part of that weight.", "The d shell of Sc is wide enough to take in part of the neighbours' states, so its weight in the filled states and at the Fermi level can be too high.", "These states are calculated without spin–orbit coupling, which would split In 5p."], "values": {"filled_shells": {"Sc 3d": {"electrons_per_atom": 1.7, "centre_eV": -2.65, "lower_mark_eV": -5.7, "upper_mark_eV": -0.5}, "Rh 4d": {"electrons_per_atom": 8.3, "centre_eV": -3.02, "lower_mark_eV": -5.4, "upper_mark_eV": -1.3}, "In 5s": {"electrons_per_atom": 1.0, "centre_eV": -6.71, "lower_mark_eV": -8.4, "upper_mark_eV": -3.9}, "In 5p": {"electrons_per_atom": 2.3, "centre_eV": -3.39, "lower_mark_eV": -6.6, "upper_mark_eV": -0.9}, "B 2p": {"electrons_per_atom": 2.4, "centre_eV": -4.35, "lower_mark_eV": -6.1, "upper_mark_eV": -1.2}}, "states_at_the_fermi_level_per_eV_per_atom": 0.25, "mean_states_per_eV_per_atom_in_ranges_from_the_fermi_level": {"−1.5 to 0 eV": 0.53, "−0.3 to 0 eV": 0.37, "0 to 0.3 eV": 0.18, "0 to 1.5 eV": 0.46}, "shares_at_the_fermi_level_percent": {"Rh 4d": 46, "Sc 3d": 23, "B 2p": 11, "In 5p": 7, "the rest": 13}, "states_at_the_fermi_level_per_eV_per_atom_of_its_element": {"Sc 3d": 0.28, "Rh 4d": 0.23, "In 5s": 0.011, "In 5p": 0.16, "B 2p": 0.14}}, "structure": {"cell": {"a": 9.412, "c": 3.117}, "sites": [["Sc", "4g", 0.1746, 0.6746, 0], ["Rh", "2c", 0, 0.5, 0.5], ["Rh", "8j", 0.0716, 0.2241, 0.5], ["In", "2a", 0, 0, 0], ["B", "4g", 0.3773, 0.8773, 0]], "relaxed_in": "r²SCAN", "starting_structure": "a calculated one from the Alexandria database"}, "ground_state": {"method": "r²SCAN", "program": "our DFT code", "energy_above_hull_meV_per_atom": 0, "magnetic_order": "none"}, "notes_on_the_results": {"notes": ["Within 1.5 eV of the Fermi level the density of states, per eV and atom and averaged over about 0.1 eV, is highest (1.19) at the lower end of that range. Within 1.5 eV of the Fermi level it is lowest (0.17) at +0.20 eV."]}, "run_times": {"this_property": ["Our DFT code, r²SCAN single point with density of states (20 atoms, 176 k-points, 1,029-point k-mesh for the density of states): 32 s on 16 vCPUs (AMD EPYC)."]}}